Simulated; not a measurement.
{"formula": "Al2O3", "space_group": "Cmcm", "property": "electronic permittivity and Born charges", "method": {"name": "HSE06 perturbation theory, with the ions held, on the structure from r²SCAN", "program": "dft", "known_error": "In our tests of HSE06 on 19 crystals without moments, the electronic permittivity was typically 2% from the measured one, and at worst 35% too low."}, "notes": ["The indices and the reflectance, at normal incidence, hold well below the gap and above the vibrations, and the polarisability is by Clausius and Mossotti's relation. A single permittivity is a mean over directions, and the single index and the reflectance follow from the mean electronic permittivity. The principal indices are listed lowest first, and the birefringence is their spread.", "Tensors have x along a and y in the plane of a and b, and a Born tensor is that of the atom at its site's listed position, with a row for each direction of the field. An element's sites are numbered in the structure's order.", "The structure's stability wasn't tested in HSE06.", "The remaining notes are on the crystal's structure and ground state.", "The gap in r²SCAN is typically 20 to 30% too narrow, by our tests."], "values": {"electronic_permittivity": 3.27, "refractive_index": 1.81, "principal_refractive_indices": [1.795, 1.814, 1.814], "birefringence": 0.019, "reflectance_below_the_gap": 0.083, "electronic_polarisability_Å3_per_formula_unit": 4.2, "electronic_permittivity_tensor": [[3.29, 0, 0], [0, 3.22, 0], [0, 0, 3.29]], "born_charges_e": [{"site": "Al1", "mean": 2.98, "tensor": [[3.04, 0, 0], [0, 3.0, -0.14], [0, -0.05, 2.9]]}, {"site": "Al2", "mean": 3.24, "tensor": [[3.29, 0, 0], [0, 3.11, 0], [0, 0, 3.32]]}, {"site": "O1", "mean": -2.03, "tensor": [[-1.83, 0, 0], [0, -2.05, 0], [0, 0, -2.2]]}, {"site": "O2", "mean": -2.1, "tensor": [[-2.25, 0, 0], [0, -2.03, 0.26], [0, 0.34, -2.01]]}]}, "measured": ["Measured on Al2O3 (phase not stated): electronic permittivity 3.13.", "Measured on Al2O3 (amorphous): electronic permittivity 3.2.", "Measured on Al2O3 (sapphire, R-3c): refractive index 1.765 (at 643 nm).", "Measured on Al2O3 (sapphire, R-3c): refractive index 1.76 (birefringent).", "Measured on Al2O3 (phase not stated): refractive index 1.76 (mean index).", "Measured on Al2O3 (corundum, R-3c): size of the birefringence 0.008 (single crystal, visible).", "Measured on Al2O3 (phase not stated): size of the birefringence 0.008.", "Measured on Al2O3 (corundum, R-3c): size of the birefringence 0.008 (ruby and sapphire varieties)."], "structure": {"cell": {"a": 2.648, "b": 8.848, "c": 6.977}, "sites": [["Al", "4a", 0, 0, 0], ["Al", "4c", 0, 0.2456, 0.25], ["O", "4c", 0, 0.893, 0.25], ["O", "8f", 0, 0.3656, 0.5782]], "relaxed_in": "r²SCAN", "starting_structure": "a calculated one from the Open Quantum Materials Database"}, "ground_state": {"method": "r²SCAN", "program": "dft", "energy_above_hull_meV_per_atom": 294, "magnetic_order": "none"}, "notes_on_the_results": {"notes": ["The remaining notes are on the crystal's structure and ground state.", "The crystal lies 294 meV per atom above another structure of this formula, a measured one (COD 2300448) in space group R-3c."]}, "run_times": {"this_property": ["HSE06 single point (10 atoms, 48 k-points): 6 s on 16 vCPUs (AMD EPYC).", "HSE06 DFPT permittivity and Born charges with their ground state (10 atoms, 48 k-points, further k-points of its own for the field's response): 19 s on 16 vCPUs (AMD EPYC).", "Together these used 6.7 vCPU-minutes."]}}